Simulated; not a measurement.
{"formula": "CaYAgAl", "space_group": "F-43m", "property": "plasma frequency and Fermi velocity", "method": {"name": "r²SCAN", "program": "The DFT code and BoltzTraP2 26.3.1", "known_error": "In our tests on 28 metals, its plasma frequencies missed the measured ones by 13% in the median and were mostly too high, most of all in the magnets Fe and FeSn, at 1.7 and 2.6 times the measured."}, "notes": ["BoltzTraP2 interpolated the bands from 195 irreducible k-points. The sums over the Fermi surface are at 300 K, without spin–orbit coupling. The plasma frequency is Drude's, unscreened. All electrons are taken to have one mean free path λ, which isn't calculated. Correlations that make electrons heavier are left out."], "structure": {"cell": {"a": 7.323}, "sites": [["Ca", "4a", 0, 0, 0], ["Y", "4b", 0.5, 0.5, 0.5], ["Ag", "4c", 0.25, 0.25, 0.25], ["Al", "4d", 0.75, 0.75, 0.75]], "relaxed_in": "r²SCAN", "starting_structure": "a calculated one from the Alexandria database"}, "values": {"plasma_frequency_eV": 4.62, "rms_fermi_velocity_1e5_m_per_s": 5.94, "resistivity_times_mean_free_path_1e-16_ohm_m2": 14.4}, "ground_state": {"method": "r²SCAN", "program": "dft", "energy_above_hull_meV_per_atom": 82, "magnetic_order": "none"}, "notes_on_the_results": {"notes": ["On their own k-mesh, these sums have 0.57 states per eV and atom at the Fermi level."]}, "run_times": {"this_property": ["r²SCAN single point with band energies, 5 runs (4 atoms, 432 k-points): from 7 s (bands at 35 k-points) to 26 s (bands at 320 k-points) on 4 vCPUs, summing to 89 s.", "BoltzTraP2, band interpolation and Boltzmann transport, 3 runs (4 atoms, 4 bands): from 8 s (195 irreducible k-points) to 10 s (84 irreducible k-points) on 4 vCPUs (Intel Xeon), summing to 28 s.", "Together these used 7.8 vCPU-minutes."]}}